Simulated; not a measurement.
{"formula": "Mg8Au2Ge", "space_group": "Immm", "property": "electric field gradients and quadrupole couplings", "method": {"name": "r²SCAN", "program": "dft", "known_error": "These runs use's own PAW data, which differ from the ground state's."}, "notes": ["The gradients are for atoms at rest. Vzz is the tensor's principal value of largest size. A coupling is the size of eQVzz/h, for the isotope's tabulated quadrupole moment Q (Stone, IAEA, INDC(NDS)-0833, 2021). A site's number counts its element's sites in the structure's order.", "Spin–orbit coupling is left out, which can move the gradients at and beside Au. In our tests it moved some heavy elements' by next to nothing, and Bi's in Bi₂Se₃ by over half."], "caution": "Some of these results are doubtful; see the notes after them.", "values": {"sites": {"Mg1": {"Vzz_1e21_V_per_m2": -1.75, "asymmetry": 0.69, "isotope": "25Mg", "quadrupole_coupling_size_MHz": 8.44, "highest_NQR_line_MHz": 2.35}, "Mg2": {"Vzz_1e21_V_per_m2": 0.1, "asymmetry": 0.63, "isotope": "25Mg", "quadrupole_coupling_size_MHz": 0.465, "highest_NQR_line_MHz": 0.131}, "Mg3": {"Vzz_1e21_V_per_m2": 0.92, "asymmetry": 0.47, "isotope": "25Mg", "quadrupole_coupling_size_MHz": 4.41, "highest_NQR_line_MHz": 1.27}, "Au": {"Vzz_1e21_V_per_m2": 5.86, "asymmetry": 0.5, "Vzz_axis": "along b", "isotope": "197Au", "quadrupole_coupling_size_MHz": 77.6, "highest_NQR_line_MHz": 40.3}, "Ge": {"Vzz_1e21_V_per_m2": 6.54, "asymmetry": 0.72, "isotope": "73Ge", "quadrupole_coupling_size_MHz": 31.0, "highest_NQR_line_MHz": 4.94}}}, "structure": {"cell": {"a": 4.631, "b": 6.646, "c": 13.918}, "sites": [["Mg", "4g", 0, 0.2821, 0], ["Mg", "4i", 0, 0, 0.1705], ["Mg", "8l", 0, 0.2323, 0.3441], ["Au", "4j", 0.5, 0, 0.3213], ["Ge", "2b", 0, 0.5, 0.5]], "relaxed_in": "r²SCAN", "starting_structure": "a calculated one from the Alexandria database"}, "ground_state": {"method": "r²SCAN", "program": "dft", "energy_above_hull_meV_per_atom": 83, "magnetic_order": "none"}, "notes_on_the_results": {"notes": ["By Löwdin's projections in the DFT code, Au's d orbitals hold 9.80 electrons, and dxy + dx²−y² − (dxz + dyz)/2 − dz² is 0.00, with z along the axis of Vzz. These counts move charge from anions to cations, so they compare only between sites with like neighbours, and to about 0.03 electron. A positive imbalance makes Vzz more positive, but uneven p orbitals, which aren't counted, often outweigh it.", "The gradient at Au is less sure than the known error says. Those of linear gold(I) were 11 to 38% too small, and those of square-planar gold(III) up to 1.9 mm/s off, most of all where the measured one is near zero.", "At Mg1, Mg2, Mg3 and Ge, a coarser mesh of k-points may change the gradient by up to a quarter, or by 0.04 × 10²¹ V/m² where it is small."]}, "run_times": {"this_property": ["r²SCAN single point with electric field gradients (11 atoms, 960 k-points): 4.4 min on 4 vCPUs (Intel Xeon).", "r²SCAN single point with electric field gradients on a coarser k-mesh as a check (11 atoms, 432 k-points): 59 s on 4 vCPUs (Intel Xeon).", "r²SCAN single point (11 atoms, 432 k-points): 38 s on 4 vCPUs (AMD EPYC).", "Together these used 24 vCPU-minutes."]}}